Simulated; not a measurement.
{"material": "amorphous Ge₂₁Sn₁₂Se₆₇", "nominal_atomic_percent": {"Ge": 21.0, "Se": 67.0, "Sn": 12.0}, "how_its_cells_were_made": "A learned potential (a NEP) cooled 6 melts of about 100 atoms (starting temperature 1200 K) at 0.7 K/ps, under 0.3 GPa, and another, PET-MAD, annealed them. VASP, in r²SCAN+rVV10 without spin, then relaxed each glass's atoms and volume at 0 K. The melts were cooled under a load, which was chosen to bring six trial glasses near their measured densities. So fast a quench leaves more disorder than a real glass has, and the composition may really crystallise or unmix.", "cells": 6, "density": {"method": "The volume that VASP's r²SCAN+rVV10 gave after the learned potential's quench.", "known_error": "It was about 4% under the measured density in 32 chalcogenide glasses and films.", "g_per_cm3": 4.48}, "thermal_conductivity": {"method": "Calculated by the harmonic theory of Allen and Feldman, in r²SCAN+rVV10 without spin, by our plane-wave PAW DFT code. That relaxed each cell's atoms again at its volume, to 0.003 eV/Å, and found its force constants by perturbation theory, at 300 eV and Γ. They were interpolated to 4×4×4 wavevectors, with the long-ranged forces of the Born charges. Those forces are left out in cell 5, where the filled and empty levels at that k-point, which may be a defect's, lie within 0.5 eV, and the levels there are smeared by 0.05 eV. A mode's diffusivity sums its couplings to the others by the heat flux, and we gave that sum's delta function a Gaussian's standard deviation of 0.38 to 0.39 meV, which is four spacings of the lower half of the modes. The modes have Bose–Einstein statistics, and the structure is frozen at every temperature. Anharmonicity, the long free paths of sound waves, any electrons' heat and a film's interfaces are left out.", "known_error": "It usually reads low, and it failed its check on changes. For about 35 chalcogenide glasses and films at room temperature, it gave a median of about 0.75 of the measured value, and 0.6 to 1.15 for eight in ten. Most bulk selenides read about 0.7, as did Ge₂Sb₂Te₅, the best-measured film, while one laboratory's films and two Te-rich glasses mostly read high. It followed the changes among bulk Ge–Ga–Se glasses, but among like tellurides it did worse than assuming none. Other temperatures are unchecked, and many such glasses soften or crystallise below 600 K.", "numerical_tests": "In tests on about ten chalcogenide cells, another k-point moved the value at 300 K by up to 4%, and the recommended 500 eV by about 1% at most. Leaving out the Born charges' forces lowered it by 2 to 6%. VASP's force constants, with our own sum, gave 7% more in one cell. Twice the atoms moved GeSe₂'s by −1 ± 3%.", "at_300_k_w_per_m_k": 0.147, "its_standard_error_over_the_cells": 0.003, "by_cell_at_300_k_w_per_m_k": {"1": 0.141, "2": 0.142, "3": 0.16, "4": 0.15, "5": 0.14, "6": 0.149}, "thermal_diffusivity_at_300_k_mm2_per_s": 0.114, "by_temperature_w_per_m_k": {"100 K": 0.132, "150 K": 0.14, "200 K": 0.144, "250 K": 0.146, "300 K": 0.147, "400 K": 0.148, "500 K": 0.149, "600 K": 0.149}}, "minimum_thermal_conductivity": {"method": "Cahill and Pohl's formula, for comparison, with the speeds of sound from Voigt's averages of VASP's r²SCAN+rVV10 elastic constants. For those a learned potential proposed how the ions follow a strain.", "known_error": "It reads high. For about 35 chalcogenides, the value at 300 K was a median 1.3 times the measured one, and 1.1 to 2.1 for eight in ten. Such cells' Young's moduli average about 14% under the measured ones, so the speeds are probably a little low.", "longitudinal_and_transverse_speeds_km_per_s": [2.26, 1.23], "at_300_k_w_per_m_k": 0.26, "at_high_temperature_w_per_m_k": 0.27}, "thermodynamics": {"method": "Our harmonic sums over the same r²SCAN+rVV10 modes of our DFT code, at constant volume.", "known_error": "They weren't checked against measurements. They leave out anharmonicity, expansion, the glass transition and the configurational entropy.", "heat_capacity_j_per_g_k": {"100 K": 0.209, "150 K": 0.25, "200 K": 0.27, "250 K": 0.28, "300 K": 0.287, "400 K": 0.293, "500 K": 0.297, "600 K": 0.299}, "vibrational_entropy_at_300_k_j_per_k_and_mole_of_atoms": 41.1, "zero_point_energy_mev_per_atom": 26.9}, "vibrations": {"method": "Our sums over the same harmonic r²SCAN+rVV10 modes and Allen–Feldman diffusivities of our DFT code, with the cells pooled. A participation ratio is 1 where all atoms share a mode's energy equally.", "known_error": "They weren't checked against measurements. In four cells of various glasses, VASP's wavenumbers agreed within about 5 cm⁻¹ (root mean square). So small a cell describes the lowest band poorly, and overstates a localised mode's participation ratio.", "columns": ["per cent of the modes", "their mean diffusivity in mm²/s", "per cent of the conductivity at 300 K", "their mean participation ratio at Γ", "per cent of the infrared intensity at Γ, by the Born charges of cells 1, 2, 3, 4 and 6"], "by_wavenumber_per_cm": {"0 to 20": [2.4, 0.491, 10.9, 0.37, 0.1], "20 to 40": [8.4, 0.297, 23.0, 0.46, 0.6], "40 to 60": [11.0, 0.215, 21.7, 0.46, 1.4], "60 to 80": [11.5, 0.16, 16.9, 0.46, 2.9], "80 to 100": [10.3, 0.116, 10.8, 0.42, 3.8], "100 to 120": [7.2, 0.078, 5.1, 0.36, 3.9], "120 to 140": [5.1, 0.046, 2.1, 0.24, 2.6], "140 to 160": [2.4, 0.02, 0.4, 0.11, 4.0], "160 to 180": [3.3, 0.019, 0.5, 0.1, 4.4], "180 to 200": [6.2, 0.028, 1.5, 0.17, 6.4], "200 to 220": [5.5, 0.02, 0.9, 0.13, 8.5], "220 to 240": [4.8, 0.024, 0.9, 0.11, 13.9], "240 to 260": [5.2, 0.036, 1.5, 0.15, 17.2], "260 to 280": [6.3, 0.034, 1.7, 0.15, 13.4], "280 to 300": [5.6, 0.029, 1.3, 0.13, 9.8], "300 to 320": [4.2, 0.019, 0.6, 0.09, 6.0], "320 to 340": [0.5, 0.008, 0.0, 0.05, 1.0]}}, "dielectric_response": {"method": "Perturbation theory in r²SCAN+rVV10 by our DFT code, on one shifted k-point, with the ions' part from the harmonic modes at Γ. One soft mode can dominate that part in a cell, so these are medians over cells 1, 2, 3, 4 and 6.", "known_error": "These weren't checked against measurements, and defect levels in a quenched cell's gap can inflate them. In 99 chalcogenide cells the electronic constant was a median 6% above that of a method in VASP, and the static one 9%.", "electronic_dielectric_constant": 6.97, "static_dielectric_constant": 10.9, "mean_born_charges_e": {"Ge": 2.44, "Se": -1.28, "Sn": 2.77}}, "run_times": ["r²SCAN+rVV10 relaxation, perturbation theory with a field and Allen–Feldman sums in our DFT code, 5 runs (100 atoms): 1,087 to 1,147 s each on 16 vCPUs (AMD EPYC).", "r²SCAN+rVV10 relaxation, perturbation theory and Allen–Feldman sums in our DFT code (100 atoms): 1,007 s on 16 vCPUs (AMD EPYC)."]}